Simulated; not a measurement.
{"formula": "TiPd4In3", "space_group": "P4/mmm", "property": "relaxed structure and formation energy", "method": {"name": "r²SCAN", "program": "dft", "known_error": "On alloys and other crystals with few anions or none in our tests, it missed measured formation enthalpies by 0.05 eV per atom and volumes by 1.5% on average. Its competing phases and elements may have used any of our builds. Put on one zero, their energies agreed within 0.13 meV per atom in nine of ten, but about one magnetic run in fifty ended in another state."}, "notes": ["A learned potential took the relaxation's first steps, and DFT finished it. No distortion of lower symmetry was looked for, except any that an order of spins or orbitals brings, so the crystal may be unstable against one.", "The hull is built from a list of measured and predicted phases of these elements, in the same method. Most of those were relaxed by a learned potential and then loosely by DFT, which in a few left the potential's cell as it was.", "In our tests the cohesive energies of 22 transition metals missed by 0.4 eV per atom on average, and a compound carries its elements' errors in proportion.", "The states at the Fermi level are averaged over about 0.1 eV.", "A label such as In1 counts that element's sites, in the structure's order.", "The formation energy is relative to ω-Ti (lower in r²SCAN than its usual form), fcc Pd (ferromagnetic in r²SCAN, unlike the real metal; the moments lower that metal by about 10 meV per Pd atom) and tetragonal In.", "Our list of phases has no other structure of this formula, so none was compared."], "structure": {"cell": {"a": 4.57, "c": 6.5}, "sites": [["Ti", "1a", 0, 0, 0], ["Pd", "4i", 0, 0.5, 0.2365], ["In", "1b", 0, 0, 0.5], ["In", "1c", 0.5, 0.5, 0], ["In", "1d", 0.5, 0.5, 0.5]], "relaxed_in": "r²SCAN", "before_relaxation": {"source": "a calculated one from the Alexandria database", "space_group": "P4/mmm", "cell": {"a": 4.623, "c": 6.518}, "sites": [["Ti", "1a", 0, 0, 0], ["Pd", "4i", 0, 0.5, 0.2367], ["In", "1b", 0, 0, 0.5], ["In", "1c", 0.5, 0.5, 0], ["In", "1d", 0.5, 0.5, 0.5]]}}, "values": {"formation_energy_eV_per_atom": -0.583, "energy_above_hull_meV_per_atom": 13, "cohesive_energy_eV_per_atom": 4.12, "band_gap_eV": 0.0, "states_at_fermi_level_per_eV_per_atom": 0.56, "unenhanced_sommerfeld_coefficient_mJ_per_K2_per_mol_of_atoms": 1.31, "density_g_per_cm3": 10.01, "volume_Å3_per_atom": 16.97, "magnetic_order": "none", "dimensions_of_bonding": 3, "is_polar": false, "nearest_neighbours_Å": {"Pd–In": 2.75, "Ti–Pd": 2.75}, "neighbours": {"Ti": "8 Pd at 2.75 Å and 6 In (4 at 3.23 and 2 at 3.25 Å)", "Pd": "2 Ti at 2.75 Å, 6 In (2 at 2.75 and 4 at 2.86 Å) and 5 Pd (1 at 3.07 and 4 at 3.23 Å)", "In1": "8 Pd at 2.86 Å, 4 In at 3.23 Å and 2 Ti at 3.25 Å", "In2": "8 Pd at 2.75 Å, 4 Ti at 3.23 Å and 2 In at 3.25 Å", "In3": "8 Pd at 2.86 Å and 6 In (4 at 3.23 and 2 at 3.25 Å)"}, "lowest_mixture_of_other_formulas": [{"formula": "Pd2TiIn", "space_group": "Fm-3m", "share_of_atoms": 0.5, "formation_energy_eV_per_atom": -0.619, "structure_is_from": "the Materials Project"}, {"formula": "Pd13In9", "space_group": "P-3m1", "share_of_atoms": 0.262, "formation_energy_eV_per_atom": -0.588, "structure_is_by_analogy": true}, {"formula": "Pd2In3", "space_group": "P-3m1", "share_of_atoms": 0.238, "formation_energy_eV_per_atom": -0.556, "structure_is_from": "the Materials Project"}], "energy_above_that_mixture_meV_per_atom": 13}, "notes_on_the_results": {"notes": ["The relaxed crystal is itself among the listed phases, one from Alexandria.", "No lower state came from starting with parallel or opposed spins."]}, "run_times": {"relaxation_and_ground_state": ["The learned potential PET-MAD, first guess at the structure, which DFT may not use (8 atoms): 12 s on 4 vCPUs (AMD EPYC).", "r²SCAN single point, 9 runs: from 9 s (8 atoms, 256 k-points, light settings) to 34 s (16 atoms, 128 k-points, spin-polarised, light settings) on 4 vCPUs (AMD EPYC), summing to 2.8 min.", "r²SCAN single point (16 atoms, 128 k-points, spin-polarised, light settings): 18 s on 16 vCPUs (AMD EPYC).", "r²SCAN relaxation (8 atoms, 256 k-points, 5 steps): 19 s on 4 vCPUs (AMD EPYC).", "r²SCAN relaxation (8 atoms, 640 k-points, 5 steps): 10 s on 16 vCPUs (AMD EPYC).", "r²SCAN single point with band energies (8 atoms, 360 k-points, bands at 157 k-points): 12 s on 4 vCPUs (AMD EPYC).", "Together these used 22 vCPU-minutes."]}}